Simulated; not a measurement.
{"formula": "Mn3Ge", "space_group": "P6_3/mmc", "property": "relaxed structure and ground state", "method": {"name": "PBE+D3", "program": "dft", "in_general": "The crystal is relaxed with density functional theory in a plane-wave PAW code, using PBE+D3, with spin. That is PBE, a GGA functional, with the D3(BJ) correction for dispersion forces. DFT starts from a learned potential's guess (PET-MAD or PET-OMat) where that lies near the starting structure, and from the starting structure too where the guess goes far. A few collinear magnetic orders are tried wherever a moment survives, and the relaxation keeps the starting symmetry unless such an order lowers it. All this is at 0 K, for perfectly ordered crystals, without zero-point energy, spin–orbit coupling or a Hubbard U.", "caveats": ["Real crystals have a little extra Mn on the Ge sites. This is the ideal Mn₃Ge."]}, "structure": {"cell": {"a": 5.107, "c": 4.168}, "sites": [["Mn", "6h", 0.8368, 0.6736, 0.25], ["Ge", "2c", "1/3", "2/3", 0.25]], "relaxed_in": "PBE+D3", "starting_structure": "a calculated one from the Materials Project", "before_relaxation": {"space_group": "P6_3/mmc", "cell": {"a": 5.178, "c": 4.178}, "sites": [["Mn", "6h", 0.8387, 0.6774, 0.25], ["Ge", "2c", "1/3", "2/3", 0.25]]}}, "values": {"volume_Å3_per_atom": 11.77, "density_g_per_cm3": 8.38, "formation_energy_eV_per_atom": -0.165, "band_gap_eV": 0.0, "magnetic_order": "antiferromagnetic", "net_spin_moment_μB_per_formula_unit": 0.0, "largest_atomic_spin_moment_μB": 1.78}, "notes_on_the_results": {"notes": ["Relaxed Mn₃Ge: space group P6_3/mmc, 8 atoms in the primitive cell, 11.77 Å³ per atom, 8.38 g/cm³", "Neighbours: Mn has 8 Mn (2 at 2.50, 4 at 2.54 and 2 at 2.61 Å) and 4 Ge (2 at 2.55 and 2 at 2.57 Å) [anticuboctahedron]. Ge has 12 Mn (6 at 2.55 and 6 at 2.57 Å) [anticuboctahedron]. The shortest Ge–Ge distance is 3.61 Å.", "Formation energy: −0.165 eV per atom, from antiferromagnetic γ-Mn (space group I4/mmm, not its usual form) and Ge (space group Fd-3m).", "Magnetism: antiferromagnetic, with no net moment. Spins are parallel out to 2.50 Å, and opposed in all of the Mn–Mn pairs at 2.54 Å and in none at 2.61 Å. The spins form alternating (001) layers, 2.1 Å apart. The moments within atomic spheres, whose radii are about 0.4 of each atom's shortest bond and so grow with it, are Mn ±1.78 μB.", "This is the lowest state found from 20 collinear starts. On the structure relaxed from parallel spins, rougher runs with fewer k-points give the states these energies in meV per Mn, by the share of Mn–Mn pairs that are opposed: this order (none at 2.48 Å, all at 2.51 Å and none at 2.64 Å), −67; none at 2.48 Å, all at 2.51 Å and 2/3 at 2.64 Å, −32; 1/3 at 2.48 Å, 2/3 at 2.51 Å and 1/3 at 2.64 Å, −16.1; 1/3 at 2.48 Å, 1/3 at 2.51 Å and 1/3 at 2.64 Å, −7.0; parallel, 0. With each relaxed and with the full k-points, this state lies 70 meV per Mn below parallel spins. The list leaves out further states, from −2.7 up.", "Band gap (PBE+D3): none, so it is a metal. The density of states at the Fermi level, averaged over about 0.1 eV, is 0.66 per eV per atom."]}, "run_times": {"this_calculation": ["PBE+D3 single point, 25 runs: from 4 s (8 atoms, 441 k-points, light settings) to 78 s (8 atoms, 441 k-points, spin-polarised, light settings) on 4 vCPUs, summing to 16 min.", "PBE+D3 single point (16 atoms, 245 k-points, spin-polarised, light settings): 16 s on 16 vCPUs (AMD EPYC).", "PBE+D3 relaxation, 2 runs (8 atoms, 576 k-points, spin-polarised): 1.7 min (6 steps) and 2.1 min (5 steps) on 4 vCPUs (Intel Xeon).", "PBE+D3 relaxation (16 atoms, 210 k-points, spin-polarised, 8 steps): 42 s on 16 vCPUs (AMD EPYC).", "PBE+D3 single point with band energies (8 atoms, 1,200 k-points, bands at 209 k-points, spin-polarised): 18 s on 16 vCPUs (AMD EPYC).", "s-dftd3, D3 dispersion energies at several volumes (8 atoms): 1 s on 4 vCPUs (AMD EPYC).", "Together these used 1.7 vCPU-hours."]}}